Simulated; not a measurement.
{"formula": "Ba4Ir3O10", "space_group": "P2_1/c", "property": "surface energy and work function", "of": {"face": "(0 1 0)", "termination": "O, with IrO2 at 1.01 Å beneath it as cut"}, "method": {"name": "r²SCAN on a slab", "program": "dft", "known_error": "In our r²SCAN tests on four faces of Fe and Ni, work functions were 0.25 to 1.0 eV too low, and Fe's mean surface energy matched measurement; other magnets' are untested."}, "notes": ["The slab was started in the crystal's magnetic order, and no other was tried at the face.", "The surface stress is rough: in our test on one face of a metal, it went from 0.8 to 1.9 N/m with the mesh and the thickness.", "The cut breaks 10.3 Ba–O (2.78 to 3.16 Å) and 5.1 Ir–O (1.98 Å) bonds per nm², besides 5.1 Ba–O (3.34 Å) contacts, for the two new faces together.", "The slab is bare and stoichiometric. A learned potential (PET-OMat) chose its cut and starting positions, from which r²SCAN relaxed it. A reconstruction may have been missed, and no other thickness was tried.", "The values leave out spin–orbit coupling.", "The remaining notes are on the crystal's structure and ground state.", "Without a U, r²SCAN can turn an insulating oxide or halide with moments into a metal.", "r²SCAN can give a metal moments that are too large, or that the real one lacks, and can choose the wrong order."], "caution": "Some of these results are doubtful; see the notes after them.", "values": {"surface_energy_J_per_m2": 0.88, "work_function_eV": null, "tensile_surface_stress_averaged_over_directions_N_per_m": 0.8, "outer_atoms_move_out_from_slab_middle_A": {"O": -0.02}}, "structure": {"cell": {"a": 7.274, "b": 13.117, "c": 5.786, "beta": 112.56}, "sites": [["Ba", "4e", 0.0833, 0.1374, 0.5354], ["Ba", "4e", 0.4843, 0.1103, 0.2381], ["Ir", "2a", 0, 0, 0], ["Ir", "4e", 0.2412, 0.6499, 0.6332], ["O", "4e", 0.0741, 0.151, 0.0224], ["O", "4e", 0.2224, 0.5256, 0.8393], ["O", "4e", 0.2114, 0.5416, 0.3662], ["O", "4e", 0.2367, 0.7273, 0.9318], ["O", "4e", 0.4695, 0.1491, 0.7296]], "relaxed_in": "r²SCAN", "starting_structure": "a measured one from the Crystallography Open Database", "slab": {"atoms": 34, "thickness_A": 13.1, "surface_cell": {"a": 5.79, "b": 7.27, "gamma": 112.6}}}, "ground_state": {"method": "r²SCAN", "program": "dft", "energy_above_hull_meV_per_atom": 0, "magnetic_order": "ferromagnetic", "kind_of_order_is_decided_in_this_method": false}, "notes_on_the_results": {"notes": ["The crystal has next to no gap, but the slab has one of 0.39 eV, and its Fermi level is taken at the middle of that. So its levels are unreliable, and aren't given as values.", "Another cut of this face, which the learned potential puts about as low or lower, wasn't calculated to the end or failed a check.", "The remaining notes are on the crystal's structure and ground state.", "The magnetic order is undecided, since the lowest states are too close to rank with confidence.", "Spin–orbit coupling takes the ground state's density of states at the Fermi level from 0.24 to 0.36 per eV per atom.", "Spin–orbit coupling takes the ground state's largest spin moment from 0.21 to 0.08 μB."]}, "run_times": {"this_property": ["The learned potential PET-OMat, first guess at the structure, which DFT may not use (34 atoms): 13 s on 4 vCPUs (AMD EPYC).", "The learned potential PET-OMat, screening and relaxations of candidate slabs, 4 runs: from 77 s (at most 96 atoms, 1 face) to 5.4 min (at most 96 atoms, 5 faces) on 16 vCPUs, summing to 14 min.", "r²SCAN relaxation in a fixed cell, 4 runs (spin-polarised, cell with vacuum): from 31 min (34 atoms, 35 k-points, 10 steps) to 2.0 h (68 atoms, 21 k-points, 11 steps) on 16 vCPUs (AMD EPYC), summing to 3.7 h.", "r²SCAN single point, 6 runs (spin-polarised): from 4.6 min (34 atoms, 400 k-points) to 27 min (34 atoms, 440 k-points) on 16 vCPUs (AMD EPYC), summing to 70 min.", "r²SCAN single point (68 atoms, 40 k-points, spin-polarised, cell with vacuum): 18 min on 32 vCPUs (AMD EPYC).", "r²SCAN single point with band energies (34 atoms, 80 k-points, bands at 29 k-points, spin-polarised, cell with vacuum): 10 min on 16 vCPUs (AMD EPYC).", "Together these used 94 vCPU-hours.", "These runs were for 4 cuts of its faces together."]}}